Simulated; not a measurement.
{"formula": "MnH2P2O7", "space_group": "C2/c", "property": "infrared spectrum", "method": {"name": "r²SCAN+U (U = 1.7 eV on Mn), from the harmonic vibrations at Γ and the Born charges, with those charges from Berry phases, and with the electronic permittivity in HSE06", "program": "dft", "known_error": "In our tests of r²SCAN on 200 measured infrared and Raman lines of 41 crystals, half of the frequencies were within 1.6% and nine in ten within 7%, soft ones worst, but no intensity was compared with a measurement; none of those tests was on a magnet."}, "notes": ["In our tests HSE06's electronic permittivity was 5% below the measured one in MnO, and 7 to 25% below PBEsol+U's in four oxides.", "By symmetry, the optical modes are 16Ag + 17Bg, seen in Raman spectra alone; and 18Au + 18Bu, seen in infrared spectra alone.", "Only a few kinds of bond are examined in naming a mode's motion, so it may also stretch others.", "The lines are at their harmonic, transverse frequencies. Stability away from Γ wasn't calculated. Intensities are areas, averaged over directions and for a mole of the formula as it's written. A relative one has the largest as 100, and is null where symmetry forbids the line. Brackets give the direction of the field that is absorbed. Only the main shares of the kinetic energy are given.", "The remaining notes are on the crystal's structure and ground state.", "In our tests on oxides of divalent Mn or Ni, the gap in r²SCAN with a U was mostly too narrow, by up to 1.8 eV.", "r²SCAN+U can choose the wrong magnetic order, or give one to a crystal that really has none."], "caution": "Some of these results are doubtful; see the notes after them.", "values": {"infrared_active_lines": 36, "strongest_line_cm-1": 2818, "its_intensity_km_per_mol": 5514, "total_intensity_km_per_mol": 13041, "highest_polar_longitudinal_frequency_cm-1": 2963, "lines": [{"frequency_cm-1": 98, "symmetry": "Bg", "relative_intensity": null, "raman_active": true, "kinetic_energy": "O 67%, P 32%", "motion": "shifts H₂P₂O₇ groups"}, {"frequency_cm-1": 99, "symmetry": "Ag", "relative_intensity": null, "raman_active": true, "kinetic_energy": "O 69%, P 30%"}, {"frequency_cm-1": 109, "symmetry": "Au (∥ b)", "relative_intensity": 0, "raman_active": false, "kinetic_energy": "Mn 59%, O 38%"}, {"frequency_cm-1": 115, "symmetry": "Bu (⊥ b)", "relative_intensity": 0, "raman_active": false, "kinetic_energy": "O 79%, Mn 19%", "motion": "bends H₂P₂O₇ groups"}, {"frequency_cm-1": 127, "symmetry": "Bu (⊥ b)", "relative_intensity": 1, "raman_active": false, "kinetic_energy": "O 49%, Mn 48%"}, {"frequency_cm-1": 131, "symmetry": "Bg", "relative_intensity": null, "raman_active": true, "kinetic_energy": "O 93%", "motion": "bends H₂P₂O₇ groups"}, {"frequency_cm-1": 141, "symmetry": "Bg", "relative_intensity": null, "raman_active": true, "kinetic_energy": "O 75%, P 24%", "motion": "shifts H₂P₂O₇ groups"}, {"frequency_cm-1": 141, "symmetry": "Bu (⊥ b)", "relative_intensity": 1, "raman_active": false, "kinetic_energy": "O 57%, Mn 32%"}, {"frequency_cm-1": 143, "symmetry": "Au (∥ b)", "relative_intensity": 0, "raman_active": false, "kinetic_energy": "O 69%, P 17%"}, {"frequency_cm-1": 149, "symmetry": "Ag", "relative_intensity": null, "raman_active": true, "kinetic_energy": "O 80%, P 19%"}, {"frequency_cm-1": 161, "symmetry": "Ag", "relative_intensity": null, "raman_active": true, "kinetic_energy": "O 89%", "motion": "bends H₂P₂O₇ groups"}, {"frequency_cm-1": 173, "symmetry": "Bg", "relative_intensity": null, "raman_active": true, "kinetic_energy": "O 91%", "motion": "turns H₂P₂O₇ groups"}, {"frequency_cm-1": 174, "symmetry": "Au (∥ b)", "relative_intensity": 0, "raman_active": false, "kinetic_energy": "O 82%", "motion": "bends H₂P₂O₇ groups"}, {"frequency_cm-1": 179, "symmetry": "Ag", "relative_intensity": null, "raman_active": true, "kinetic_energy": "O 91%", "motion": "bends H₂P₂O₇ groups"}, {"frequency_cm-1": 181, "symmetry": "Au (∥ b)", "relative_intensity": 0, "raman_active": false, "kinetic_energy": "Mn 80%, O 16%"}, {"frequency_cm-1": 182, "symmetry": "Bu (⊥ b)", "relative_intensity": 3, "raman_active": false, "kinetic_energy": "Mn 68%, O 24%"}, {"frequency_cm-1": 186, "symmetry": "Au (∥ b)", "relative_intensity": 0, "raman_active": false, "kinetic_energy": "O 59%, Mn 37%", "motion": "bends H₂P₂O₇ groups"}, {"frequency_cm-1": 231, "symmetry": "Bu (⊥ b)", "relative_intensity": 0, "raman_active": false, "kinetic_energy": "O 54%, Mn 43%"}, {"frequency_cm-1": 257, "symmetry": "Au (∥ b)", "relative_intensity": 1, "raman_active": false, "kinetic_energy": "Mn 49%, O 46%"}, {"frequency_cm-1": 273, "symmetry": "Bg", "relative_intensity": null, "raman_active": true, "kinetic_energy": "O 73%, P 25%", "motion": "turns H₂P₂O₇ groups"}, {"frequency_cm-1": 274, "symmetry": "Bu (⊥ b)", "relative_intensity": 2, "raman_active": false, "kinetic_energy": "O 57%, Mn 29%"}, {"frequency_cm-1": 307, "symmetry": "Ag", "relative_intensity": null, "raman_active": true, "kinetic_energy": "O 89%", "motion": "bends H₂P₂O₇ groups"}, {"frequency_cm-1": 323, "symmetry": "Au (∥ b)", "relative_intensity": 0, "raman_active": false, "kinetic_energy": "O 66%, Mn 25%", "motion": "bends H₂P₂O₇ groups"}, {"frequency_cm-1": 345, "symmetry": "Bg", "relative_intensity": null, "raman_active": true, "kinetic_energy": "O 84%", "motion": "bends H₂P₂O₇ groups"}, {"frequency_cm-1": 363, "symmetry": "Bu (⊥ b)", "relative_intensity": 0, "raman_active": false, "kinetic_energy": "O 81%", "motion": "bends H₂P₂O₇ groups"}, {"frequency_cm-1": 385, "symmetry": "Bg", "relative_intensity": null, "raman_active": true, "kinetic_energy": "O 94%", "motion": "bends H₂P₂O₇ groups"}, {"frequency_cm-1": 390, "symmetry": "Bu (⊥ b)", "relative_intensity": 0, "raman_active": false, "kinetic_energy": "O 95%", "motion": "bends H₂P₂O₇ groups"}, {"frequency_cm-1": 393, "symmetry": "Au (∥ b)", "relative_intensity": 4, "raman_active": false, "kinetic_energy": "O 80%", "motion": "bends H₂P₂O₇ groups"}, {"frequency_cm-1": 398, "symmetry": "Ag", "relative_intensity": null, "raman_active": true, "kinetic_energy": "O 84%", "motion": "bends H₂P₂O₇ groups"}, {"frequency_cm-1": 449, "symmetry": "Bu (⊥ b)", "relative_intensity": 4, "raman_active": false, "kinetic_energy": "O 64%, P 29%", "motion": "bends H₂P₂O₇ groups"}, {"frequency_cm-1": 451, "symmetry": "Bg", "relative_intensity": null, "raman_active": true, "kinetic_energy": "O 69%, P 27%", "motion": "bends H₂P₂O₇ groups"}, {"frequency_cm-1": 463, "symmetry": "Ag", "relative_intensity": null, "raman_active": true, "kinetic_energy": "O 88%", "motion": "bends H₂P₂O₇ groups"}, {"frequency_cm-1": 466, "symmetry": "Au (∥ b)", "relative_intensity": 0, "raman_active": false, "kinetic_energy": "O 88%", "motion": "bends H₂P₂O₇ groups"}, {"frequency_cm-1": 483, "symmetry": "Ag", "relative_intensity": null, "raman_active": true, "kinetic_energy": "O 75%, P 24%", "motion": "bends H₂P₂O₇ groups"}, {"frequency_cm-1": 487, "symmetry": "Au (∥ b)", "relative_intensity": 0, "raman_active": false, "kinetic_energy": "O 74%, P 23%", "motion": "bends H₂P₂O₇ groups"}, {"frequency_cm-1": 522, "symmetry": "Bu (⊥ b)", "relative_intensity": 3, "raman_active": false, "kinetic_energy": "O 78%, P 20%", "motion": "bends H₂P₂O₇ groups"}, {"frequency_cm-1": 539, "symmetry": "Bg", "relative_intensity": null, "raman_active": true, "kinetic_energy": "O 79%, P 20%", "motion": "bends H₂P₂O₇ groups"}, {"frequency_cm-1": 551, "symmetry": "Bu (⊥ b)", "relative_intensity": 3, "raman_active": false, "kinetic_energy": "O 59%, P 33%", "motion": "bends H₂P₂O₇ groups"}, {"frequency_cm-1": 567, "symmetry": "Bg", "relative_intensity": null, "raman_active": true, "kinetic_energy": "O 70%, P 27%", "motion": "bends H₂P₂O₇ groups"}, {"frequency_cm-1": 580, "symmetry": "Ag", "relative_intensity": null, "raman_active": true, "kinetic_energy": "O 69%, P 28%", "motion": "bends H₂P₂O₇ groups"}, {"frequency_cm-1": 582, "symmetry": "Au (∥ b)", "relative_intensity": 0, "raman_active": false, "kinetic_energy": "O 67%, P 29%", "motion": "bends H₂P₂O₇ groups"}, {"frequency_cm-1": 736, "symmetry": "Au (∥ b)", "relative_intensity": 4, "raman_active": false, "kinetic_energy": "O 54%, P 42%", "motion": "stretches P–O"}, {"frequency_cm-1": 738, "symmetry": "Ag", "relative_intensity": null, "raman_active": true, "kinetic_energy": "O 55%, P 43%", "motion": "stretches P–O"}, {"frequency_cm-1": 864, "symmetry": "Bg", "relative_intensity": null, "raman_active": true, "kinetic_energy": "O 73%, P 26%", "motion": "stretches P–O antisymmetrically"}, {"frequency_cm-1": 867, "symmetry": "Bu (⊥ b)", "relative_intensity": 10, "raman_active": false, "kinetic_energy": "O 64%, P 23%", "motion": "stretches P–O antisymmetrically"}, {"frequency_cm-1": 892, "symmetry": "Bu (⊥ b)", "relative_intensity": 10, "raman_active": false, "kinetic_energy": "H 83%", "motion": "bends H₂P₂O₇ groups"}, {"frequency_cm-1": 906, "symmetry": "Au (∥ b)", "relative_intensity": 2, "raman_active": false, "kinetic_energy": "H 55%, O 34%", "motion": "bends H₂P₂O₇ groups"}, {"frequency_cm-1": 910, "symmetry": "Ag", "relative_intensity": null, "raman_active": true, "kinetic_energy": "O 54%, P 28%, H 18%", "motion": "stretches P–O"}, {"frequency_cm-1": 919, "symmetry": "Bg", "relative_intensity": null, "raman_active": true, "kinetic_energy": "H 93%", "motion": "bends H₂P₂O₇ groups"}, {"frequency_cm-1": 924, "symmetry": "Au (∥ b)", "relative_intensity": 0, "raman_active": false, "kinetic_energy": "H 37%, O 36%, P 26%", "motion": "stretches P–O"}, {"frequency_cm-1": 949, "symmetry": "Bu (⊥ b)", "relative_intensity": 13, "raman_active": false, "kinetic_energy": "O 85%", "motion": "stretches P–O"}, {"frequency_cm-1": 954, "symmetry": "Ag", "relative_intensity": null, "raman_active": true, "kinetic_energy": "H 75%", "motion": "bends H₂P₂O₇ groups"}, {"frequency_cm-1": 969, "symmetry": "Bg", "relative_intensity": null, "raman_active": true, "kinetic_energy": "O 90%", "motion": "stretches P–O"}, {"frequency_cm-1": 1095, "symmetry": "Bu (⊥ b)", "relative_intensity": 15, "raman_active": false, "kinetic_energy": "O 74%, P 24%", "motion": "stretches P–O"}, {"frequency_cm-1": 1100, "symmetry": "Ag", "relative_intensity": null, "raman_active": true, "kinetic_energy": "O 70%, P 29%", "motion": "stretches P–O"}, {"frequency_cm-1": 1107, "symmetry": "Au (∥ b)", "relative_intensity": 6, "raman_active": false, "kinetic_energy": "O 68%, P 30%", "motion": "stretches P–O"}, {"frequency_cm-1": 1154, "symmetry": "Bg", "relative_intensity": null, "raman_active": true, "kinetic_energy": "O 60%, P 36%", "motion": "stretches P–O"}, {"frequency_cm-1": 1210, "symmetry": "Bg", "relative_intensity": null, "raman_active": true, "kinetic_energy": "O 51%, H 25%, P 24%", "motion": "stretches P–O"}, {"frequency_cm-1": 1220, "symmetry": "Bu (⊥ b)", "relative_intensity": 2, "raman_active": false, "kinetic_energy": "O 53%, P 30%, H 18%", "motion": "stretches P–O antisymmetrically"}, {"frequency_cm-1": 1228, "symmetry": "Ag", "relative_intensity": null, "raman_active": true, "kinetic_energy": "O 57%, P 36%", "motion": "stretches P–O antisymmetrically"}, {"frequency_cm-1": 1230, "symmetry": "Au (∥ b)", "relative_intensity": 16, "raman_active": false, "kinetic_energy": "O 53%, P 29%, H 18%", "motion": "stretches P–O antisymmetrically"}, {"frequency_cm-1": 1278, "symmetry": "Ag", "relative_intensity": null, "raman_active": true, "kinetic_energy": "H 85%", "motion": "bends H₂P₂O₇ groups"}, {"frequency_cm-1": 1286, "symmetry": "Bu (⊥ b)", "relative_intensity": 10, "raman_active": false, "kinetic_energy": "H 72%", "motion": "bends H₂P₂O₇ groups"}, {"frequency_cm-1": 1300, "symmetry": "Au (∥ b)", "relative_intensity": 12, "raman_active": false, "kinetic_energy": "H 73%, O 15%", "motion": "bends H₂P₂O₇ groups"}, {"frequency_cm-1": 1309, "symmetry": "Bg", "relative_intensity": null, "raman_active": true, "kinetic_energy": "H 65%, O 20%, P 16%", "motion": "bends H₂P₂O₇ groups"}, {"frequency_cm-1": 2809, "symmetry": "Ag", "relative_intensity": null, "raman_active": true, "kinetic_energy": "H 93%", "motion": "stretches O–H"}, {"frequency_cm-1": 2818, "symmetry": "Au (∥ b)", "relative_intensity": 100, "raman_active": false, "kinetic_energy": "H 93%", "motion": "stretches O–H"}, {"frequency_cm-1": 2862, "symmetry": "Bg", "relative_intensity": null, "raman_active": true, "kinetic_energy": "H 93%", "motion": "stretches O–H"}, {"frequency_cm-1": 2869, "symmetry": "Bu (⊥ b)", "relative_intensity": 7, "raman_active": false, "kinetic_energy": "H 93%", "motion": "stretches O–H"}]}, "structure": {"cell": {"a": 7.107, "b": 7.893, "c": 9.412, "beta": 101.03}, "sites": [["Mn", "4a", 0, 0, 0], ["H", "8f", 0.2016, 0.2947, 0.1417], ["P", "8f", 0.1686, 0.3774, 0.687], ["O", "4e", 0, 0.5303, 0.25], ["O", "8f", 0.0935, 0.2246, 0.6033], ["O", "8f", 0.1807, 0.1745, 0.1725], ["O", "8f", 0.2439, 0.0158, 0.8889]], "relaxed_in": "r²SCAN+U (U = 1.7 eV on Mn)", "starting_structure": "a calculated one from the Materials Project"}, "ground_state": {"method": "r²SCAN+U", "program": "dft", "energy_above_hull_meV_per_atom": 0, "magnetic_order": "antiferromagnetic"}, "notes_on_the_results": {"notes": ["The Born charges, as means over directions and each element's atoms, are 2.56 for Mn, 0.82 for H, 3.49 for P and −1.60 for O. A line's dipole needn't follow from the mean Born charges, since their principal values run from 0.34 to 1.76 for H and from −3.07 to −0.82 for O.", "A proton lies in a short hydrogen bond, which harmonic vibrations describe poorly."]}, "run_times": {"this_property": ["r²SCAN+U finite-difference Γ-point phonons with their ground state (48 atoms, 24 k-points, spin-polarised): 37 min on 16 vCPUs (Intel Xeon).", "r²SCAN+U single point with Berry-phase polarisation, 37 runs (48 atoms, 36 k-points, spin-polarised): 23 to 67 s each on 16 vCPUs, summing to 30 min.", "HSE06 single point (48 atoms, 6 k-points, spin-polarised): 43 s on 16 vCPUs (Intel Xeon).", "HSE06 DFPT permittivity and Born charges with their ground state (48 atoms, 6 k-points, further k-points of its own for the field's response, spin-polarised): 5.8 min on 32 vCPUs (Intel Xeon).", "Together these used 21 vCPU-hours."]}}